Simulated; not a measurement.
{"formula": "MgInSn", "space_group": "I4mm", "property": "orbital make-up of the electronic states", "method": {"name": "r²SCAN, with Löwdin's projections of the states", "program": "our DFT code", "known_error": "In our tests on 61 crystals, our DFT code and VASP agreed within 0.05 eV on a centre and 1 point on a share nine times in ten, but another choice of orbitals often changes a share by 10 to 60% of itself, and typically moves a centre by 0.1 eV, or by 0.3 for an early metal's d and 0.7 for a metal's p."}, "notes": ["Our DFT code projects the states on free atoms' orbitals, made orthogonal by Löwdin's method, and our own script averages over energy, so counts and shares are approximate.", "A shell's centre is the mean energy of the middle 80% of its filled states, over all its element's atoms, and its marks are the means around their 10% and 90% points. Its count includes its share of the bonds, so a formally empty shell has one too.", "Energies are from the Fermi level, and states are counted down to −17 eV. A shell may have gaps between its marks, so its centre is a mean and needn't be a level. Weight in a distant band can pull a mark far out, and the centre too.", "Densities of states are of both spins, and are converged to about 5%, except beside narrow peaks and in dips. Those at the Fermi level are averaged over about 0.1 eV, so beside a steep edge they take in its tail.", "The rest of the states lies in shells that aren't named, such as most elements' outer s, or in no orbital, as between the atoms. Most metals' empty p shells aren't projected on, so their neighbours' counts and shares take in part of that weight.", "These states are calculated without spin–orbit coupling, which would split In 5p and Sn 5p.", "The remaining notes are on the crystal's structure and ground state.", "r²SCAN puts grey tin, the reference for Sn, about 0.1 eV per atom too far below white tin, the metal (against the real difference in Mehl et al., arXiv:2010.07168). So a metal's formation energy can be about 0.1 eV too high for each Sn atom, as our fit to measured intermetallics also finds, with a wide scatter. That changes its energy above the hull only where elemental Sn is a competing phase."], "caution": "The crystal's structure or ground state is in some doubt; see the notes after the results.", "structure": {"cell": {"a": 3.364, "c": 12.985}, "sites": [["Mg", "2a", 0, 0, 0], ["In", "2a", 0, 0, 0.3388], ["Sn", "2a", 0, 0, 0.6586]], "relaxed_in": "r²SCAN", "starting_structure": "a calculated one from the Alexandria database"}, "values": {"filled_shells": {"In 5s": {"electrons_per_atom": 1.5, "centre_eV": -4.84, "lower_mark_eV": -8.3, "upper_mark_eV": -1.1}, "In 5p": {"electrons_per_atom": 2.1, "centre_eV": -3.43, "lower_mark_eV": -8.1, "upper_mark_eV": -0.6}, "Sn 5s": {"electrons_per_atom": 1.7, "centre_eV": -6.75, "lower_mark_eV": -9.8, "upper_mark_eV": -1.8}, "Sn 5p": {"electrons_per_atom": 2.8, "centre_eV": -3.04, "lower_mark_eV": -7.3, "upper_mark_eV": -0.6}}, "states_at_the_fermi_level_per_eV_per_atom": 0.45, "mean_states_per_eV_per_atom_in_ranges_from_the_fermi_level": {"−1.5 to 0 eV": 0.41, "−0.3 to 0 eV": 0.45, "0 to 0.3 eV": 0.45, "0 to 1.5 eV": 0.45}, "shares_at_the_fermi_level_percent": {"Sn 5p": 37, "In 5p": 29, "In 5s": 10, "Sn 5s": 7, "the rest": 16}, "states_at_the_fermi_level_per_eV_per_atom_of_its_element": {"In 5s": 0.14, "In 5p": 0.39, "Sn 5s": 0.1, "Sn 5p": 0.51}}, "ground_state": {"method": "r²SCAN", "program": "our DFT code", "energy_above_hull_meV_per_atom": 123, "magnetic_order": "none"}, "notes_on_the_results": {"notes": ["Within 1.5 eV of the Fermi level the density of states, per eV and atom and averaged over about 0.1 eV, is highest (0.55) at +1.00 eV. Within 1.5 eV of the Fermi level it is lowest (0.32) at −1.25 eV.", "The remaining notes are on the crystal's structure and ground state.", "Another structure of this formula, one from Alexandria in space group P-62m, lies 57 meV per atom below the crystal."]}, "run_times": {"this_property": ["Our DFT code, r²SCAN single point with density of states (3 atoms, 11×11×11 k-mesh, 20×20×20 k-mesh for the density of states): 32 s on 4 vCPUs (AMD EPYC)."]}}